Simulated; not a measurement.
{"formula": "ErMn2Si2", "space_group": "I4/mmm", "property": "magnetic moments under pressure", "method": {"name": "r²SCAN, from cells of slightly less and more volume with the shape and atoms relaxed, at 0 K", "program": "our DFT code", "known_error": "In our tests of r²SCAN on three strongly magnetic metals, the net moment's fall with pressure was within 12% of the measured one in two of them, but three times too small in YFe₂, and in 29 crystals whose d ln m/d ln V was 1 or more, another meta-GGA found no magnetic order in half, and typically differed by a factor of two in the rest; none of those tests used our PAW files with 4f in the core."}, "notes": ["r²SCAN can give V, Cr or Mn moments that are too large, or that the real metal lacks, and may then make it far too soft. In one test, on ten metals in which a third or more of the atoms were of those elements and had at least 1 μB, three bulk moduli were 24 to 43% below the measured ones, and the rest within 18%.", "The remaining notes are on the crystal's structure and ground state.", "Er is calculated as trivalent, with its 4f electrons held in the core, so their moment and levels are left out. Its PAW file is pslibrary's, regenerated with an added f projector that was set by agreement with VASP.", "r²SCAN can give a metal moments that are too large, or that the real one lacks, and can choose the wrong order."], "values": {"log_moment_slope_with_log_volume": 1.01, "hydrostatic_bulk_modulus_GPa": 132}, "structure": {"cell": {"a": 3.855, "c": 10.426}, "sites": [["Er", "2a", 0, 0, 0], ["Mn", "4d", 0, 0.5, 0.25], ["Si", "4e", 0, 0, 0.3832]], "relaxed_in": "r²SCAN", "starting_structure": "a calculated one from the Materials Project"}, "ground_state": {"method": "r²SCAN", "program": "our DFT code", "energy_above_hull_meV_per_atom": 0, "magnetic_order_without_4f_moments": "antiferromagnetic"}, "notes_on_the_results": {"notes": ["With 2% less and more volume (steps of 0.02 in ln V), and the shape and atoms relaxed, in the same magnetic order, the pressure changes by +2.77 and −2.53 GPa, which is a bulk modulus of 132 GPa. Each 1% of volume changes a by 0.32% and c by 0.36%.", "The integral of the spin density's size, which is 1.10 μB per atom, changes by −2.02% when squeezed and by +2.04% when stretched, so d ln m/d ln V is 1.01."]}, "run_times": {"this_property": ["Our DFT code, r²SCAN relaxation in a fixed cell, 5 runs (10 atoms, 588 k-points, spin-polarised): from 13 s (2 steps) to 24 s (3 steps) on 16 vCPUs (AMD EPYC), summing to 96 s."]}}